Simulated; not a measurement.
{"subject": "A step of wet etching: the Si–Ge bond of SiH₂(GeH₃)–GeH₃, attacked in water by OH⁻, with 1 further water molecule", "context": "The cluster is a free molecule that stands for one site of SiGe, with no lattice to hold it. The etchant is met in TMAH, KOH and ammonia baths. Clusters and etchants are crossed systematically, so this needn't be a workable etch, and one step's rate isn't a film's etch rate.", "cluster_smiles": "[GeH3][SiH2:1][GeH3:2]", "etchant_smiles": "[OH-:3]", "numbered_atoms": "1 is the centre, 2 leaves it, and 3 or an atom like it attacks. Protons on N, O, S and halogens are free to move, so the names are of the starting forms.", "total_charge": -1, "method": {"search": "A learned potential (OrbMol-v2), with a correction for the solvent that we fitted to DFT, searched at random for the complexes, intermediates and saddles, with protons passing directly or by way of the other molecules. It kept only paths on which the named etchant breaks the named bond, though a water may bind the centre too, and which leave the cluster's other bonds whole. So an attack by another of the molecules, on another bond or on a capping group may be faster. Most of that search ran on a quicker network that we taught to copy the potential, which then refined the lowest. All structures are closed shells, so no path by way of radicals, or of the solid's own electrons and holes, was searched.", "structures_and_vibrations": "B3LYP-D4 in PySCF, in a C-PCM continuum of water with SMD's radii (but at least 2 Å for metals), then converged the lowest candidates, followed each saddle downhill to both its ends by relaxations in short steps, and gave the vibrations, by differences of its forces. Its basis is def2-SVP on H to F, and def2-TZVP on heavier atoms without the main groups' f functions, with diffuse functions on N, chalcogens and halogens. Every structure, vibration and energy here is from DFT or beyond. ", "energies": "Final energies are single points by PySCF, in the def2-TZVPD basis with density fitting, in SMD's continuum of water at 25 °C, with SMD18's radii for Br and I and at least 2 Å for each metal. Elements past Kr have def2's scalar-relativistic core potentials, and there is no other relativity, no spin–orbit coupling and no counterpoise correction. The second continuum is C-PCM, with 1.2 times the van der Waals radii (1.32 Å for H, and at least 2.4 Å for metals) and no surface tensions. The values in a vacuum are on the same structures. There most ions with two or more negative charges don't bind their last electrons, which only the basis holds in. CCSD(T) is a composite estimate of its basis limit in a vacuum, with ωB97M-V's solvation energy added: Hartree–Fock in quadruple zeta, MP2's correlation extrapolated from triple and quadruple zeta (both by PySCF), and Psi4's DLPNO-CCSD(T) less its local MP2 in triple zeta, with its normal cut-offs, but for a tight one on pairs and looser ones on triples. The bases are jun-cc-pV(n+d)Z for H, B to F and Al to Cl, cc-pwCVnZ for the d block, and aug-cc-pwCVnZ less its highest diffuse shell for the heavier p block, with core potentials from Cu on. The d block's outer cores and the heavier p block's d shells are correlated, and other cores are frozen. On 14 small reactions of ours, the local approximation was 0.014 eV (0.6% of their mean size) from canonical CCSD(T) on average, and at most 0.04 eV (3%), and bound every complex a little too weakly.", "charges_and_bond_orders": "Charges, Wiberg's bond orders (both in intrinsic atomic orbitals) and frontier levels are ωB97M-V's in SMD. Atoms are numbered by their lines in that point's own structure, and angles are in degrees.", "free_energies": "A free energy adds to each method's energy the zero-point and thermal terms of a rigid rotor and harmonic oscillator, with Grimme's free-rotor entropy for soft modes, at 1 mol/L. Each state is the lowest arrangement that was found for it, with no symmetry number or entropy of conformers, so values are for one bond. Changes of conformer and of hydrogen bonds, the moves of protons away from an intermediate's centre or within the reactants' and products' complexes, and a metal's uptake of water are all taken to be fast.", "barriers_and_rates": "The barrier is the largest rise in free energy along the path, from the separate reactants, their complex, or any intermediate that is reached before that rise's top. B3LYP-D4, with estimated thermal terms, judges which minima off the path are so reached. But where such a minimum seemed deep enough to raise the barrier, and its way in lay within about 30 kJ/mol of that top, ωB97M-V at 25 °C settles it for all methods. Every method's barrier is along the path that is lowest by ωB97M-V, which needn't be its own lowest. Rates are Eyring's, with no tunnelling or recrossing. The continuum is that of pure water at 25 °C at every temperature, which is a rough stand-in for a hot or concentrated bath, and its own entropy is counted in the energy. Bringing molecules together costs a gas's entropy here, so a barrier from the separate reactants probably grows too fast with temperature, by roughly 15 kJ/mol in 100 K, and these rates give no reliable activation energy."}, "known_errors": "These calculations missed their check against measurements, in every method. On 31 measured rates of molecules in water, ωB97M-V's barriers are 13 kJ/mol (17%) off on average, which is over a hundredfold in rate. It orders 49 of 53 clearly different pairs of molecules' rates rightly, but its differences are about as far off as the measured ones are large. Against 19 etch rates of Si, Ge and their compounds, each taken as one site's barrier, it's 27 kJ/mol (30%) off, and orders only 16 of 21 clear pairs rightly, so it doesn't predict selectivities. Its 22 activation energies are 30 kJ/mol (51%) too low on average. No molecule tested an oxidation, fluoride's attack on Si, or any bond of Si or Ge but Si–O, and nothing tested HfO₂, ZrO₂, a low-k film or any III–V compound but AlN. For bonds of Ge, ωB97M-V rightly makes SiGe slower than Si in TMAH, but with a barrier 40 kJ/mol (46%) too high. That of Ge in H₂O₂ is 57 (83%) too high, which wrongly makes it slower than Si there, though it really etches far faster. The continuum alone hydrates a small ion too weakly, so with few waters the separate reactants lie too high, by tens of kJ/mol where there are none, and the levels above them are too low. The barrier can still be much higher, with so little water to carry a proton or hydrate the group that leaves. Water's own path also runs in such a bath, so a barrier above water's doesn't mean that this etchant slows the step. In our own tests, three new searches in place of the one, with an earlier and less thorough way of following them up, moved 102 barriers by 4 kJ/mol (6%) on average, 13 of them by over 10, and by at most 26. Converging and vibrating the structures again in a triple-zeta basis on every atom moved 21 smaller cases' barriers by 1.2 kJ/mol (1.4%) on average, and by at most 4. The forces leave out the grid's response. Adding it, on a finer grid, moved 34 structures' free energies by 0.3 kJ/mol on average (0.4% of a typical barrier), and by at most 3.", "separate_reactants": {"about": "The zero of every level is the cluster alone at 1 mol/L, and the etchant together with its waters at 1 mol/L, each in the continuum.", "cluster": {"centre": "Si2", "centre's_charge": 0.28, "centre's_neighbours": [{"atoms": "Si2–Ge3", "group": "GeH₃, which leaves", "length_ang": 2.39, "bond_order": 1.0, "charge": 0.23}, {"atoms": "Si2–Ge1", "group": "GeH₃", "length_ang": 2.391, "bond_order": 1.0, "charge": 0.23, "angle_from_the_leaving_atom": 111}, {"atoms": "Si2–H7", "group": "H", "length_ang": 1.488, "bond_order": 0.96, "charge": -0.12, "angle_from_the_leaving_atom": 110}, {"atoms": "Si2–H8", "group": "H", "length_ang": 1.488, "bond_order": 0.96, "charge": -0.12, "angle_from_the_leaving_atom": 109}], "highest_filled_eV": -9.557, "lowest_empty_eV": 1.316}, "etchant_with_its_waters": {"molecules": "OH⁻ + H₂O", "highest_filled_eV": -9.357}}, "mechanism": "associative: the centre takes a new group, and the bond breaks afterwards", "lowest_path_found": [{"point": "the reactants' complex", "molecules": "Ge₂SiH₈ + OH⁻ + H₂O", "free_energy_at_25_C_kJ_per_mol": {"ωB97M-V": 25.6, "PBE0-D3(BJ)": 25.7, "r²SCAN-D4": 24.7, "LC-ωPBE-D3(BJ)": 26.2, "CCSD(T)": 26.7, "ωB97M-V in C-PCM": 31.7}, "energy_without_thermal_terms_by_ωB97M-V_kJ_per_mol": -13.9, "centre": "Si2", "centre's_charge": 0.28, "centre's_neighbours": [{"atoms": "Si2–Ge3", "group": "GeH₃, which leaves", "length_ang": 2.389, "bond_order": 1.0, "charge": 0.23}, {"atoms": "Si2–Ge1", "group": "GeH₃", "length_ang": 2.39, "bond_order": 1.0, "charge": 0.23, "angle_from_the_leaving_atom": 110}, {"atoms": "Si2–H9", "group": "H", "length_ang": 1.486, "bond_order": 0.96, "charge": -0.12, "angle_from_the_leaving_atom": 110}, {"atoms": "Si2–H10", "group": "H", "length_ang": 1.489, "bond_order": 0.96, "charge": -0.12, "angle_from_the_leaving_atom": 109}]}, {"point": "saddle 1", "what": "Between the two ends of its descents, Si2–O4 forms.", "unstable_mode_per_cm": "97i", "that_mode_mostly_changes": ["Si2–O4"], "free_energy_at_25_C_kJ_per_mol": {"ωB97M-V": 38.7, "PBE0-D3(BJ)": 42.9, "r²SCAN-D4": 37.9, "LC-ωPBE-D3(BJ)": 44.7, "CCSD(T)": 44.6, "ωB97M-V in C-PCM": 23.9}, "energy_without_thermal_terms_by_ωB97M-V_kJ_per_mol": -9.3, "centre": "Si2", "centre's_charge": 0.35, "centre's_neighbours": [{"atoms": "Si2–Ge3", "group": "GeH₃, which leaves", "length_ang": 2.38, "bond_order": 0.99, "charge": 0.22}, {"atoms": "Si2–Ge1", "group": "GeH₃", "length_ang": 2.379, "bond_order": 0.99, "charge": 0.23, "angle_from_the_leaving_atom": 115}, {"atoms": "Si2–O4", "group": "OH", "length_ang": 2.542, "bond_order": 0.11, "charge": -1.03, "hydrogen_bonds_accepted": 1, "angle_from_the_leaving_atom": 79}, {"atoms": "Si2–H9", "group": "H", "length_ang": 1.515, "bond_order": 0.88, "charge": -0.2, "angle_from_the_leaving_atom": 103}, {"atoms": "Si2–H10", "group": "H", "length_ang": 1.482, "bond_order": 0.95, "charge": -0.13, "angle_from_the_leaving_atom": 116}]}, {"point": "intermediate 1", "what": "an adduct", "molecules": "Ge₂SiH₉O⁻ + H₂O", "free_energy_at_25_C_kJ_per_mol": {"ωB97M-V": -10.5, "PBE0-D3(BJ)": -4.4, "r²SCAN-D4": -6.8, "LC-ωPBE-D3(BJ)": 9.4, "CCSD(T)": -8.5, "ωB97M-V in C-PCM": -36.5}, "energy_without_thermal_terms_by_ωB97M-V_kJ_per_mol": -49.4, "centre": "Si2", "centre's_charge": 0.77, "centre's_neighbours": [{"atoms": "Si2–Ge3", "group": "GeH₃, which leaves", "length_ang": 2.987, "bond_order": 0.36, "charge": -0.25}, {"atoms": "Si2–Ge1", "group": "GeH₃", "length_ang": 2.381, "bond_order": 0.96, "charge": 0.17, "angle_from_the_leaving_atom": 81}, {"atoms": "Si2–O4", "group": "OH", "length_ang": 1.739, "bond_order": 0.57, "charge": -0.91, "hydrogen_bonds_accepted": 1, "angle_from_the_leaving_atom": 174}, {"atoms": "Si2–H9", "group": "H", "length_ang": 1.483, "bond_order": 0.9, "charge": -0.18, "angle_from_the_leaving_atom": 78}, {"atoms": "Si2–H10", "group": "H", "length_ang": 1.479, "bond_order": 0.92, "charge": -0.16, "angle_from_the_leaving_atom": 78}], "imaginary_modes_counted_as_real_per_cm": ["48i", "13i"]}, {"point": "saddle 2", "what": "Between the two ends of its descents, Si2–Ge3 breaks.", "unstable_mode_per_cm": "60i", "that_mode_mostly_changes": ["Si2–Ge3"], "free_energy_at_25_C_kJ_per_mol": {"ωB97M-V": 12.5, "PBE0-D3(BJ)": 17.0, "r²SCAN-D4": 12.0, "LC-ωPBE-D3(BJ)": 31.6, "CCSD(T)": 14.6, "ωB97M-V in C-PCM": -12.9}, "energy_without_thermal_terms_by_ωB97M-V_kJ_per_mol": -35.7, "centre": "Si2", "centre's_charge": 0.76, "centre's_neighbours": [{"atoms": "Si2–Ge3", "group": "GeH₃, which leaves", "length_ang": 2.824, "bond_order": 0.42, "charge": -0.19}, {"atoms": "Si2–Ge1", "group": "GeH₃", "length_ang": 2.391, "bond_order": 0.94, "charge": 0.16, "angle_from_the_leaving_atom": 86}, {"atoms": "Si2–O5", "group": "OH", "length_ang": 1.713, "bond_order": 0.65, "charge": -0.88, "hydrogen_bonds_accepted": 1, "angle_from_the_leaving_atom": 81}, {"atoms": "Si2–H9", "group": "H", "length_ang": 1.492, "bond_order": 0.88, "charge": -0.18, "angle_from_the_leaving_atom": 83}, {"atoms": "Si2–H10", "group": "H", "length_ang": 1.532, "bond_order": 0.79, "charge": -0.25, "angle_from_the_leaving_atom": 174}]}, {"point": "intermediate 2", "what": "an intermediate with the bond broken and a new group on the centre", "molecules": "GeSiH₆O + GeH₃⁻ + H₂O", "free_energy_at_25_C_kJ_per_mol": {"ωB97M-V": -19.9, "PBE0-D3(BJ)": -10.0, "r²SCAN-D4": -16.6, "LC-ωPBE-D3(BJ)": 3.0, "CCSD(T)": -16.2, "ωB97M-V in C-PCM": -44.5}, "energy_without_thermal_terms_by_ωB97M-V_kJ_per_mol": -64.3, "centre": "Si2", "centre's_charge": 0.9, "centre's_neighbours": [{"atoms": "Si2–Ge3", "group": "GeH₃, which leaves", "length_ang": 4.098, "bond_order": 0, "charge": -0.41}, {"atoms": "Si2–Ge1", "group": "GeH₃", "length_ang": 2.395, "bond_order": 0.95, "charge": 0.16, "angle_from_the_leaving_atom": 78}, {"atoms": "Si2–O4", "group": "OH", "length_ang": 1.657, "bond_order": 0.77, "charge": -0.94, "hydrogen_bonds_accepted": 0, "angle_from_the_leaving_atom": 89}, {"atoms": "Si2–H9", "group": "H", "length_ang": 1.488, "bond_order": 0.89, "charge": -0.18, "angle_from_the_leaving_atom": 51}, {"atoms": "Si2–H10", "group": "H", "length_ang": 1.486, "bond_order": 0.92, "charge": -0.16, "angle_from_the_leaving_atom": 158}], "imaginary_modes_counted_as_real_per_cm": ["34i"]}, {"point": "saddle 3", "what": "Between the two ends of its descents, H14 moves from O4 to Ge3.", "unstable_mode_per_cm": "1378i", "that_mode_mostly_changes": ["O4–H14", "Ge3–H14"], "free_energy_at_25_C_kJ_per_mol": {"ωB97M-V": -2.7, "PBE0-D3(BJ)": -0.4, "r²SCAN-D4": -14.2, "LC-ωPBE-D3(BJ)": 11.5, "CCSD(T)": -1.4, "ωB97M-V in C-PCM": -28.5}, "energy_without_thermal_terms_by_ωB97M-V_kJ_per_mol": -33.0, "centre": "Si2", "centre's_charge": 0.9, "centre's_neighbours": [{"atoms": "Si2–Ge3", "group": "GeH₄, which leaves", "length_ang": 4.103, "bond_order": 0, "charge": -0.08}, {"atoms": "Si2–Ge1", "group": "GeH₃", "length_ang": 2.402, "bond_order": 0.94, "charge": 0.14, "angle_from_the_leaving_atom": 71}, {"atoms": "Si2–O4", "group": "O", "length_ang": 1.63, "bond_order": 0.86, "charge": -1.0, "hydrogen_bonds_accepted": 2, "angle_from_the_leaving_atom": 42}, {"atoms": "Si2–H9", "group": "H", "length_ang": 1.495, "bond_order": 0.88, "charge": -0.2, "angle_from_the_leaving_atom": 121}, {"atoms": "Si2–H10", "group": "H", "length_ang": 1.494, "bond_order": 0.89, "charge": -0.19, "angle_from_the_leaving_atom": 131}], "other_changing_bonds": [{"atoms": "Ge3–H14", "length_ang": 1.807, "bond_order": 0.59}, {"atoms": "O4–H14", "length_ang": 1.285, "bond_order": 0.35}]}, {"point": "the products' complex", "molecules": "GeSiH₅O⁻ + GeH₄ + H₂O", "free_energy_at_25_C_kJ_per_mol": {"ωB97M-V": -70.1, "PBE0-D3(BJ)": -53.3, "r²SCAN-D4": -66.8, "LC-ωPBE-D3(BJ)": -59.8, "CCSD(T)": -68.2, "ωB97M-V in C-PCM": -80.5}, "energy_without_thermal_terms_by_ωB97M-V_kJ_per_mol": -107.3, "centre": "Si2", "centre's_charge": 0.93, "centre's_neighbours": [{"atoms": "Si2–Ge3", "group": "GeH₄, which leaves", "length_ang": 4.342, "bond_order": 0, "charge": 0.38}, {"atoms": "Si2–Ge1", "group": "GeH₃", "length_ang": 2.411, "bond_order": 0.9, "charge": 0.1}, {"atoms": "Si2–O4", "group": "O", "length_ang": 1.6, "bond_order": 0.99, "charge": -1.15, "hydrogen_bonds_accepted": 1}, {"atoms": "Si2–H9", "group": "H", "length_ang": 1.502, "bond_order": 0.85, "charge": -0.23}, {"atoms": "Si2–H10", "group": "H", "length_ang": 1.504, "bond_order": 0.86, "charge": -0.21}]}], "barrier": {"at_25_C_kJ_per_mol": {"ωB97M-V": 38.7, "PBE0-D3(BJ)": 42.9, "r²SCAN-D4": 37.9, "LC-ωPBE-D3(BJ)": 44.7, "CCSD(T)": 44.6, "ωB97M-V in C-PCM": 31.7}, "range_over_the_methods_kJ_per_mol": 13.0, "that_range_as_percent_of_ωB97M-V's_barrier": 34, "by_ωB97M-V_it_runs": "from the separate reactants to saddle 1", "its_parts_by_ωB97M-V_kJ_per_mol": {"energy_in_a_vacuum": -117.9, "the_continuum": 108.6, "zero_point_energy": 6.6, "thermal_enthalpy": 0.2, "minus_T_times_entropy": 41.2}, "the_same_rise_by_the_structures'_B3LYP-D4_kJ_per_mol": 45.4}, "rates": [{"celsius": 25, "barrier_by_ωB97M-V_kJ_per_mol": 38.7, "log10_of_the_rate_per_second_with_1_mol_per_L_of_etchant": {"ωB97M-V": 6.0, "PBE0-D3(BJ)": 5.3, "r²SCAN-D4": 6.2, "LC-ωPBE-D3(BJ)": 5.0, "CCSD(T)": 5.0, "ωB97M-V in C-PCM": 7.2}, "log10_of_the_dilute_rate_constant_from_the_separate_reactants_by_ωB97M-V_L_per_mol_s": 6.0}, {"celsius": 80, "barrier_by_ωB97M-V_kJ_per_mol": 46.8, "log10_of_the_rate_per_second_with_1_mol_per_L_of_etchant": {"ωB97M-V": 5.9, "PBE0-D3(BJ)": 5.3, "r²SCAN-D4": 6.1, "LC-ωPBE-D3(BJ)": 5.1, "CCSD(T)": 5.1, "ωB97M-V in C-PCM": 7.2}}], "another_path": {"mechanism": "direct: no adduct of the new group was found to lie on the path", "points": ["the reactants' complex", {"point": "saddle 4", "what": "Between the two ends of its descents, Si2–O4 forms and Si2–Ge3 breaks.", "unstable_mode_per_cm": "113i", "that_mode_mostly_changes": ["Si2–O4"], "free_energy_at_25_C_kJ_per_mol": {"ωB97M-V": 43.3, "PBE0-D3(BJ)": 46.0, "r²SCAN-D4": 41.1, "LC-ωPBE-D3(BJ)": 48.9, "CCSD(T)": 46.7, "ωB97M-V in C-PCM": 30.4}, "energy_without_thermal_terms_by_ωB97M-V_kJ_per_mol": -2.1, "centre": "Si2", "centre's_charge": 0.38, "centre's_neighbours": [{"atoms": "Si2–Ge3", "group": "GeH₃, which leaves", "length_ang": 2.423, "bond_order": 0.92, "charge": 0.14}, {"atoms": "Si2–Ge1", "group": "GeH₃", "length_ang": 2.38, "bond_order": 0.99, "charge": 0.23, "angle_from_the_leaving_atom": 104}, {"atoms": "Si2–O4", "group": "OH", "length_ang": 2.611, "bond_order": 0.11, "charge": -1.05, "hydrogen_bonds_accepted": 1, "angle_from_the_leaving_atom": 178}, {"atoms": "Si2–H9", "group": "H", "length_ang": 1.482, "bond_order": 0.95, "charge": -0.13, "angle_from_the_leaving_atom": 103}, {"atoms": "Si2–H10", "group": "H", "length_ang": 1.481, "bond_order": 0.95, "charge": -0.13, "angle_from_the_leaving_atom": 103}]}, "intermediate 2", "saddle 3", "the products' complex"], "barrier_at_25_C_kJ_per_mol": {"ωB97M-V": 43.3, "PBE0-D3(BJ)": 46.0, "r²SCAN-D4": 41.1, "LC-ωPBE-D3(BJ)": 48.9, "CCSD(T)": 46.7, "ωB97M-V in C-PCM": 31.7}}, "net_reaction": {"about": "That bond's reaction with the neutral reagent, between separate molecules in the continuum with no explicit water, each at 1 mol/L but for water, which is pure. Against eight measured equilibria, ωB97M-V's net reactions are 28 kJ/mol (109%) too favourable for the four in which HF replaces a borate's OH, and 6 (47%) off on average for the rest.", "smiles": "O + [GeH3][SiH2][GeH3] >> O[SiH2][GeH3] + [GeH4]", "free_energy_at_25_C_kJ_per_mol": {"ωB97M-V": -59.7, "PBE0-D3(BJ)": -43.1, "r²SCAN-D4": -55.2, "LC-ωPBE-D3(BJ)": -50.8, "CCSD(T)": -54.7, "ωB97M-V in C-PCM": -63.8}, "energy_without_thermal_terms_by_ωB97M-V_kJ_per_mol": -42.2}, "starts_in_the_search": 10072, "series": ["Si–GeH₃, with H or GeH₃ on the centre, in which what changes is the number of GeH₃ groups on the centre", "Si(GeH₃)–GeH₃, with H or OH on the centre, in which what changes is the number of OH groups on the centre", "Si(GeH₃)–GeH₃, with H or F on the centre, in which what changes is the number of F groups on the centre", "MH₂ with two M′H₃ groups, one of which leaves, in which what changes is the elements M and M′", "SiH₂(GeH₃)–GeH₃ with each etchant"], "structures_ang": {"the separate cluster": ["Ge -1.961 -0.333 0.190", "Si 0.163 0.576 0.803", "Ge 1.845 -0.081 -0.761", "H -2.370 0.162 -1.212", "H -1.897 -1.874 0.157", "H -3.062 0.081 1.189", "H 0.534 0.108 2.167", "H 0.075 2.062 0.844", "H 1.973 -1.617 -0.805", "H 3.225 0.506 -0.394", "H 1.476 0.410 -2.177"], "the reactants' complex": ["Ge 1.164 -1.178 1.108", "Si 0.502 1.113 0.962", "Ge 0.938 1.959 -1.229", "O -2.041 -1.027 -1.700", "O -2.584 -1.590 0.718", "H 0.676 -1.975 -0.117", "H 0.612 -1.853 2.381", "H 2.705 -1.269 1.150", "H -0.942 1.264 1.279", "H 1.272 1.910 1.956", "H 2.436 1.821 -1.571", "H 0.552 3.449 -1.353", "H 0.137 1.170 -2.286", "H -1.314 -0.388 -1.696", "H -1.890 -2.151 1.093", "H -2.224 -1.254 -0.696"], "saddle 1": ["Ge 0.723 -0.249 2.398", "Si 1.020 0.724 0.248", "Ge -0.953 1.671 -0.687", "O -0.312 -1.374 -0.285", "O -0.258 -1.577 -2.822", "H 1.408 -1.631 2.512", "H -0.773 -0.452 2.727", "H 1.307 0.623 3.545", "H 1.887 1.936 0.523", "H 1.872 -0.046 -0.689", "H -0.979 3.221 -0.591", "H -1.120 1.323 -2.183", "H -2.219 1.166 0.041", "H -1.219 -1.320 0.048", "H -0.081 -2.511 -3.001", "H -0.303 -1.505 -1.784"], "intermediate 1": ["Ge 1.366 0.300 -1.719", "Si -0.164 -0.305 0.003", "Ge 1.357 1.808 1.468", "O -1.197 -1.480 -0.756", "O -3.709 -1.973 0.195", "H 1.219 1.785 -2.121", "H 2.834 0.090 -1.281", "H 1.178 -0.525 -3.027", "H 0.414 -1.078 1.129", "H -1.237 0.651 0.350", "H 1.278 3.363 1.107", "H 0.886 1.967 2.988", "H 2.923 1.788 1.782", "H -0.763 -2.281 -1.089", "H -2.788 -1.813 -0.128", "H -3.597 -2.298 1.100"], "saddle 2": ["Ge 1.225 0.754 1.649", "Si 0.134 1.398 -0.379", "Ge -1.789 -0.563 0.273", "O 0.895 -2.254 -1.554", "O 0.235 0.437 -1.794", "H 1.826 -0.668 1.510", "H 2.403 1.670 2.095", "H 0.238 0.687 2.840", "H -1.012 2.327 -0.159", "H 1.153 2.419 -0.898", "H -2.985 -0.752 -0.759", "H -2.660 -0.292 1.576", "H -1.478 -2.104 0.526", "H 0.649 -1.303 -1.638", "H 0.859 0.826 -2.432", "H 0.308 -2.580 -0.855"], "intermediate 2": ["Ge 0.025 -0.983 -1.974", "Si 1.002 -1.608 0.121", "Ge -1.785 1.155 1.300", "O 2.198 -0.559 0.585", "O 1.411 2.015 0.682", "H 0.977 -1.325 -3.143", "H -0.269 0.529 -2.044", "H -1.300 -1.738 -2.220", "H -0.056 -1.726 1.160", "H 1.659 -2.934 -0.012", "H -2.141 0.253 2.575", "H -3.085 2.085 1.439", "H -2.459 0.153 0.249", "H 1.957 0.408 0.618", "H 1.429 2.411 -0.204", "H 0.438 1.861 0.867"], "saddle 3": ["Ge 1.556 -1.771 -0.612", "Si -0.767 -1.565 -0.038", "Ge 0.793 2.174 -0.686", "O -1.232 -0.013 0.138", "O -2.355 0.860 2.411", "H 1.912 -1.097 -1.957", "H 2.490 -1.158 0.457", "H 1.951 -3.263 -0.745", "H -1.544 -2.274 -1.100", "H -0.976 -2.346 1.219", "H 0.392 3.680 -0.467", "H 1.225 2.213 -2.198", "H 2.203 2.150 0.011", "H -0.394 0.898 -0.205", "H -1.961 0.527 1.559", "H -3.295 0.988 2.213"], "the products' complex": ["Ge -0.491 -1.572 1.175", "Si -2.045 0.030 0.263", "Ge 1.699 0.158 -1.932", "O -1.778 1.528 0.756", "O 0.614 2.126 1.619", "H 0.998 -1.219 0.936", "H -0.687 -2.997 0.590", "H -0.637 -1.730 2.713", "H -1.979 -0.156 -1.226", "H -3.399 -0.502 0.643", "H 0.885 -1.133 -2.117", "H 2.906 -0.118 -1.020", "H 2.199 0.650 -3.304", "H -0.310 1.889 1.274", "H 0.811 1.240 -1.296", "H 1.214 1.808 0.928"], "saddle 4": ["Ge 1.225 -1.701 0.458", "Si -0.334 -0.055 -0.268", "Ge -1.991 -1.315 -1.509", "O 1.460 1.357 0.998", "O 0.179 3.527 0.657", "H 2.608 -1.492 -0.197", "H 1.416 -1.674 1.990", "H 0.771 -3.139 0.090", "H -1.140 0.571 0.805", "H 0.173 0.900 -1.280", "H -2.696 -2.397 -0.647", "H -3.138 -0.457 -2.113", "H -1.381 -2.087 -2.711", "H 1.379 1.082 1.922", "H 0.713 2.644 0.823", "H 0.754 4.235 0.981"]}, "run_times": ["search by a learned potential (OrbMol-v2) plus a model of solvation, 2 runs (11 to 16 atoms): 15 to 1,235 s each on 16 vCPUs (AMD EPYC, Intel Xeon).", "convergence of saddles, with the descents to their ends, by B3LYP-D4 in C-PCM water, in PySCF, 4 runs (16 atoms): 388 to 700 s each on 4 vCPUs (AMD EPYC, Intel Xeon).", "relaxation of the lowest candidates by B3LYP-D4 in C-PCM water, in PySCF, 10 runs (3 to 16 atoms): 17 to 346 s each on 4 vCPUs (AMD EPYC, Intel Xeon).", "vibrations by B3LYP-D4 in C-PCM water, in PySCF, 8 runs (16 atoms): 173 to 372 s each on 16 vCPUs (AMD EPYC, Intel Xeon).", "def2-TZVPD single points in PySCF, in four functionals in SMD water, and in ωB97M-V also in C-PCM and a vacuum, 14 runs (3 to 16 atoms): 18 to 434 s each on 4 vCPUs (AMD EPYC, Intel Xeon).", "vibrations by B3LYP-D4 in C-PCM water, in PySCF, 5 runs (3 to 11 atoms): 7 to 201 s each on 4 vCPUs (AMD EPYC).", "search by a learned potential (OrbMol-v2) plus a model of solvation, 4 runs (3 to 9 atoms): 10 to 234 s each on 4 vCPUs (AMD EPYC)."]}